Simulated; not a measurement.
{"material": "amorphous Zn₆₀Ge₂₀W₂₀ oxide", "nominal_atomic_percent": {"Ge": 7.69, "O": 61.54, "W": 7.69, "Zn": 23.08}, "how_its_cells_were_made": "The learned potential PET-MAD-S 1.6 cooled 6 melts of about 104 atoms (starting temperature 2300 to 2600 K) at 51 to 57 K/ps, with its pressure corrected to DFT's, to 45% of their starting temperature, and then to 300 K in a few ps. VASP, in r²SCAN+rVV10 without spin, then relaxed each glass's atoms and volume at 0 K. Springs kept the hot anions from pairing. So fast a quench leaves more disorder than a real glass has, and the composition may really crystallise or unmix.", "cell": "Number 5 of 6. One cell's values scatter about the glass's.", "atoms_in_the_cell": {"Ge": 8, "O": 64, "W": 8, "Zn": 24}, "structure": {"method": "A learned potential's quench, last relaxed in r²SCAN+rVV10 by our DFT code.", "cubic_cell_side_angstrom": 10.992, "positions_angstrom": {"Ge": [[2.8, 1.61, 2.99], [5.97, 7.38, 10.36], [2.17, 5.76, 1.91], [3.27, 10.65, 7.0], [6.03, 5.6, 4.65], [5.08, 5.0, 1.82], [8.45, 5.27, 9.86], [7.81, 10.49, 2.77]], "O": [[8.92, 5.24, 0.55], [1.04, 8.67, 2.72], [6.52, 0.2, 1.78], [2.38, 7.31, 5.0], [6.15, 4.13, 5.55], [7.19, 9.0, 3.47], [1.68, 7.24, 9.46], [9.43, 2.24, 1.04], [4.88, 10.77, 9.59], [9.24, 10.01, 1.89], [0.64, 3.28, 7.76], [4.23, 7.07, 10.18], [6.33, 3.76, 1.72], [0.22, 10.79, 0.15], [2.93, 7.28, 1.66], [7.5, 6.0, 3.76], [9.77, 6.19, 9.14], [6.62, 0.54, 7.73], [9.47, 4.07, 3.06], [6.29, 8.7, 0.48], [2.12, 6.02, 7.22], [10.69, 1.47, 6.04], [3.46, 4.66, 1.23], [10.83, 9.99, 4.74], [4.62, 6.2, 7.78], [1.87, 5.21, 3.5], [10.26, 9.36, 8.92], [9.89, 7.3, 4.02], [4.02, 2.3, 10.19], [8.29, 10.51, 10.43], [2.93, 4.62, 9.51], [8.39, 3.73, 9.07], [1.99, 10.68, 5.86], [8.14, 7.48, 6.69], [5.73, 1.19, 5.25], [0.38, 4.86, 5.51], [1.76, 0.97, 9.17], [5.71, 7.12, 5.45], [3.97, 1.18, 7.55], [4.38, 2.31, 3.16], [5.93, 6.4, 1.22], [2.49, 10.83, 3.07], [10.09, 8.08, 0.41], [4.72, 5.43, 3.48], [2.06, 1.94, 4.54], [8.24, 2.23, 6.33], [6.42, 8.29, 8.86], [4.6, 9.64, 6.42], [10.88, 1.23, 3.25], [9.86, 1.36, 9.08], [8.15, 10.16, 6.02], [2.62, 9.59, 8.26], [5.79, 3.16, 8.11], [0.61, 3.15, 10.6], [3.3, 4.22, 5.6], [8.96, 4.8, 6.33], [2.99, 9.77, 0.64], [8.05, 0.84, 3.91], [6.59, 1.62, 10.23], [0.75, 5.49, 0.97], [2.01, 2.09, 1.52], [4.27, 8.82, 3.23], [6.85, 5.96, 9.68], [10.87, 7.91, 6.75]], "W": [[0.62, 0.6, 4.83], [7.29, 0.77, 6.03], [2.72, 9.1, 2.25], [5.21, 1.75, 9.01], [3.19, 6.2, 8.86], [0.45, 2.16, 9.1], [2.07, 5.46, 5.43], [9.85, 9.74, 10.65]], "Zn": [[5.96, 1.93, 2.13], [10.08, 8.33, 2.43], [9.54, 5.39, 4.47], [8.45, 2.13, 10.32], [0.14, 6.61, 10.47], [7.89, 4.97, 2.14], [2.61, 3.29, 0.04], [5.89, 8.12, 2.28], [9.26, 9.05, 7.15], [0.19, 1.32, 1.31], [10.22, 3.35, 6.41], [7.39, 3.87, 7.18], [6.35, 10.56, 10.9], [5.68, 9.78, 8.06], [9.13, 2.2, 3.06], [9.74, 6.34, 7.2], [4.67, 2.87, 5.15], [1.06, 8.5, 8.09], [4.14, 8.22, 5.16], [6.37, 7.04, 7.38], [8.04, 7.84, 4.78], [0.5, 8.15, 4.9], [10.37, 4.05, 1.22], [2.94, 10.55, 9.92]]}}, "density": {"method": "The volume that VASP's r²SCAN+rVV10 gave after the learned potential's quench.", "known_error": "It was 4% from the measured density (root mean square) in 45 oxide glasses and dense films.", "g_per_cm3": 5.81}, "thermal_conductivity": {"method": "Calculated by the harmonic theory of Allen and Feldman, in r²SCAN+rVV10 without spin, by our plane-wave PAW DFT code. That relaxed the cell's atoms again at its volume, to 0.003 eV/Å, and found its force constants by perturbation theory, at 500 eV and Γ. They were interpolated to 4×4×4 wavevectors, with the long-ranged forces of the Born charges. A mode's diffusivity sums its couplings to the others by the heat flux, and we gave that sum's delta function a Gaussian's standard deviation of 0.94 meV, which is four spacings of the lower half of the modes. The modes have Bose–Einstein statistics, and the structure is frozen at every temperature. Anharmonicity, the long free paths of sound waves, any electrons' heat and a film's interfaces are left out.", "known_error": "It usually reads low, and it failed its check on films. For about 55 bulk oxide glasses at room temperature, it gave a median 0.8 of the measured value, and 0.65 to 1.1 for eight in ten. About a quarter of those were measured as diffusivities, which we multiplied by our own heat capacities. For 19 oxide and nitride films the median was 0.8 too, but that range was 0.5 to 1.6, and it predicted the changes between one laboratory's films no better than assuming none. In–Zn and In–Ga–Zn oxides read 0.45 to 0.75, and no oxide of Hf or Zr could be checked. Other temperatures are nearly unchecked, and the cold values can be much lower still, as Si₃N₄'s was at 100 K.", "at_300_k_w_per_m_k": 0.695, "along_x_y_and_z_at_300_k_w_per_m_k": [0.664, 0.641, 0.778], "by_temperature_w_per_m_k": {"100 K": 0.426, "150 K": 0.54, "200 K": 0.611, "250 K": 0.66, "300 K": 0.695, "400 K": 0.74, "500 K": 0.766, "600 K": 0.782}}, "dielectric_response": {"method": "Perturbation theory in r²SCAN+rVV10 by our DFT code, on a shifted 2×2×2 mesh, with the ions' part from the harmonic modes at Γ. One soft mode can dominate that part in a cell.", "known_error": "These weren't themselves checked against measurements. In 356 oxide cells both constants were a median 2% above those of a method in VASP, whose static constant erred by about 25% against measured oxides. That one was 1.6 to 1.8 times too high for five of nine films with much La or Zr, and only 0.4 to 0.6 of the four highest measured constants, those of Nb₂O₅, SrTa₂O₆, LaLuO₃ and a bismuth borate.", "electronic_dielectric_constant": 3.8, "static_dielectric_constant": 13.7, "mean_born_charges_e": {"Ge": 3.48, "O": -1.95, "W": 5.26, "Zn": 2.29}}, "run_times": ["r²SCAN+rVV10 relaxation, perturbation theory with a field and Allen–Feldman sums in our DFT code (104 atoms): 618 s on 16 vCPUs (AMD EPYC)."]}